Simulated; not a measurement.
{"formula": "Al4SiO8", "space_group": "C2/m", "property": "point defect", "of": {"defect": "O vacancy", "site": ["O", "4i", 0.3558, 0, 0.5391]}, "method": {"name": "DD-RSH-CAM supercell at one k-point, with the atoms held where r²SCAN left them after a search in PBEsol, and corrected for its size", "program": "VASP 6.6.1, with our DFT code for the band gap and the permittivities, and pydefect 0.10.1 for the correction", "known_error": "Seven anion vacancies' levels were 0.2 eV from measured ones on average."}, "notes": ["Only the nearest neighbours are listed, so longer bonds may be left out.", "In our tests on nine oxides of Zn, Cd or main-group metals, DD-RSH-CAM's gap was always wider than the measured one, by 0.7 eV on average. So this gap may be too wide, and levels may lie nearer one edge or both than is given.", "The remaining notes are on the crystal's structure and ground state.", "The gap in r²SCAN is typically 20 to 30% too narrow, by our tests."], "caution": "Some of these results are doubtful; see the notes after them.", "structure": {"cell": {"a": 11.779, "b": 2.854, "c": 9.036, "beta": 125.56}, "sites": [["Al", "4i", 0.2415, 0, 0.6399], ["Al", "4i", 0.4611, 0, 0.2804], ["Si", "2a", 0, 0, 0], ["O", "4i", 0.1116, 0, 0.6974], ["O", "4i", 0.1577, 0, 0.2116], ["O", "4i", 0.3558, 0, 0.5391], ["O", "4i", 0.4427, 0, 0.0728]], "relaxed_in": "r²SCAN", "starting_structure": "a calculated one from the Open Quantum Materials Database"}, "values": {"host_band_gap_eV": 8.89, "stable_charges": [2, 0], "further_charges_may_be_stable": true, "transition_levels": [{"charges": "+2/0", "above_valence_band_eV": 5.13, "below_conduction_band_eV": 3.76}]}, "ground_state": {"method": "r²SCAN", "program": "our DFT code", "energy_above_hull_meV_per_atom": 61, "magnetic_order": "none"}, "notes_on_the_results": {"notes": ["Charges from +2 to 0 were calculated, in a supercell of 104 atoms whose images lie 10.7 Å apart. There, at one mean-value k-point, away from Γ, VASP relaxed ten defect structures with PBEsol, and then, with r²SCAN, the best at each charge that the defect held. A relaxation stops, often at its first step in the second functional, once it is predicted to gain under 4 meV more in the first or 8 meV in the second, and that gain is counted. One that runs out of steps may have up to 50 meV left. The size correction (after Kumagai and Oba) uses a static permittivity of 7.1 to 10.0 by axis. Of three sites it is on the one that is lowest at a charge of +2, by 0.26 and 2.36 eV in PBEsol. Its other charges were started only there, and on another site its levels may differ. Of the four sites that O has, only three were calculated.", "VASP then ran DD-RSH-CAM on three of the defect's structures and on the perfect cell, with the atoms held. Those are the states that were stable in r²SCAN or might become so, and the hybrid hasn't tested any other charge. The valence-band top is the perfect cell's highest level, moved by r²SCAN's step from its k-point to the true top, and the gap of 8.9 eV is DD-RSH-CAM's by our DFT code. DD-RSH-CAM's share of exact exchange falls from 100% at short range to 34% at long range, which is the inverse of the crystal's electronic permittivity, and is half way between at 0.3 Å.", "As the Fermi level rises through the gap, the defect's charge seems to go from +2 to 0. (+2/0) lies 5.13 eV above the valence-band top and 3.76 eV below the conduction-band bottom. It takes more than one electron at once (negative U), and there the charge +1 lies 0.41 eV higher. No negative state was found to be stable in the gap.", "Counting from the valence-band top, the study from r²SCAN's energies, in HSE06's gap of 6.6 eV, has (+2/0) at 3.63 eV. That puts (+2/0) 3.00 eV below HSE06's conduction-band bottom.", "At a charge of +2, one Al atom nearby moves 1.2 Å away from the site, and then has 4 O at 1.74 to 1.98 Å. At a charge of 0, its 4 nearest Al (at first 1.80 to 2.02 Å away) move by up to 0.1 Å outwards and 0.2 Å inwards.", "No run was made at a negative charge, since the search stops where PBEsol shows no level of the defect's own for more electrons, so such a state isn't ruled out.", "The study in r²SCAN has these doubts, which the hybrid hasn't tested. A separate search, for the crystal's neutral vacancies, which our DFT code relaxed from a learned potential's guesses, found this defect lower, with a formation energy at the valence-band top of 2.05 eV at a charge of 0, though perhaps on another site. So a stable charge or a level may be missing or wrong here."]}, "run_times": {"this_property": ["Our DFT code, r²SCAN DFPT permittivity and Born charges with their ground state (13 atoms, 80 k-points, further k-points of its own for the field's response): 5 s on 16 vCPUs (AMD EPYC).", "Our DFT code, RPA@r²SCAN dielectric matrix at one q-point with its ground state (13 atoms, 5 k-points, 1,109 empty bands, 150 eV screening cutoff): 6 s on 16 vCPUs (AMD EPYC).", "Our DFT code, DD-RSH-CAM single point (13 atoms, 48 k-points): 2.6 min on 16 vCPUs (AMD EPYC).", "Our DFT code, DD-RSH-CAM's screened stand-in single point with band energies (13 atoms, 48 k-points, bands at 1 k-point): 2.4 min on 16 vCPUs (AMD EPYC).", "Our DFT code, r²SCAN single point (13 atoms, 80 k-points): 5 s on 4 vCPUs (Intel Xeon 6975P-C).", "Our DFT code, HSE06 single point with band energies (13 atoms, 48 k-points, bands at 1 k-point): 3.9 min on 16 vCPUs (AMD EPYC).", "Our DFT code, r²SCAN single point with band energies (13 atoms, 144 k-points, bands at 4 k-points): 7 s on 4 vCPUs (AMD EPYC).", "Our DFT code, r²SCAN DFPT Γ-point phonons, permittivity and Born charges with their ground state (13 atoms, 80 k-points, further k-points of its own for the field's response): 16 s on 16 vCPUs (AMD EPYC).", "pydefect, finite-size charge corrections, 10 runs: 2 to 3 s each on 4 vCPUs, summing to 23 s.", "Its runs, timed or not, include those on the perfect crystal, and the semilocal search for the defect's structures."]}}